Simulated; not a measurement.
{"formula": "Mg3Si6P8", "space_group": "P4_332", "property": "point defect", "of": {"defect": "S on P's site", "site": ["P", "24e", 0.1117, 0.1374, 0.3757]}, "method": {"name": "HSE06 supercell at one k-point, with the atoms held where r²SCAN left them after a search in PBEsol, and corrected for its size", "program": "VASP 6.6.1, with our DFT code for the band gap and the permittivities, and pydefect 0.10.1 for the correction"}, "notes": ["Only the nearest neighbours are listed, so longer bonds may be left out.", "The remaining notes are on the crystal's structure and ground state.", "The gap in r²SCAN is typically 20 to 30% too narrow, by our tests."], "caution": "Some of these results are doubtful; see the notes after them.", "structure": {"cell": {"a": 11.287}, "sites": [["Mg", "4a", 0.125, 0.125, 0.125], ["Mg", "8c", 0.4888, 0.4888, 0.4888], ["Si", "24e", 0.049, 0.3198, 0.4205], ["P", "8c", 0.3537, 0.3537, 0.3537], ["P", "24e", 0.1117, 0.1374, 0.3757]], "relaxed_in": "r²SCAN", "starting_structure": "a calculated one from the Open Quantum Materials Database"}, "values": {"host_band_gap_eV": 2.69, "stable_charges": [1, -1], "transition_levels": [{"charges": "+1/-1", "above_valence_band_eV": 2.03, "below_conduction_band_eV": 0.65}]}, "ground_state": {"method": "r²SCAN", "program": "our DFT code", "energy_above_hull_meV_per_atom": 8, "magnetic_order": "none"}, "notes_on_the_results": {"notes": ["Charges from +1 to −1 were calculated, in a supercell of 68 atoms whose images lie 11.3 Å apart. There, at one mean-value k-point, away from Γ, VASP relaxed 13 defect structures with PBEsol, and then, with r²SCAN, the best at each charge that the defect held. A relaxation stops, often at its first step in the second functional, once it is predicted to gain under 4 meV more in the first or 8 meV in the second, and that gain is counted. One that runs out of steps may have up to 50 meV left. The size correction (after Kumagai and Oba) uses a static permittivity of 10.9. Of two sites it is on the one that is lowest at a charge of +1, by 0.70 eV in PBEsol. Its other charges were started only there, and on another site its levels may differ.", "VASP then ran HSE06 on three of the defect's structures and on the perfect cell, with the atoms held. Those are the states that were stable in r²SCAN or might become so, and the hybrid hasn't tested any other charge. The valence-band top is the perfect cell's highest level, moved by r²SCAN's step from its k-point to the true top, and the gap of 2.7 eV is HSE06's by our DFT code.", "As the Fermi level rises through the gap, the defect's charge goes from +1 to −1. (+1/−1) lies 2.03 eV above the valence-band top and 0.65 eV below the conduction-band bottom. It takes more than one electron at once (negative U), and there the charge 0 lies 0.32 eV higher.", "Counting from the valence-band top, the study from r²SCAN's energies, in the same gap, has (+1/−1) at 2.04 eV.", "At a charge of +1, it has 2 Si at 2.22 Å and 1 Mg at 2.52 Å, where P had 2 Si at 2.23 Å and 1 Mg at 2.51 Å. At a charge of −1, it has 1 Si at 2.13 Å and 1 Mg at 2.46 Å, where P had 2 Si at 2.23 Å and 1 Mg at 2.51 Å (of which 1 Si is now 3.22 Å away), and lies 1.0 Å off the site.", "HSE06 often makes so wide a gap too narrow, by a few tenths of an eV or, in the widest, by over 2 eV, so levels may lie further from one edge or both than is given, and one just inside the true gap may be missed."], "on_the_method": {"known_error": "Twenty donors' levels were 0.13 eV from measured ones on average, but the eight deeper than 0.1 eV were 0.3 off and the worst 1.2."}}, "run_times": {"this_property": ["Our DFT code, r²SCAN single point (68 atoms, 2×2×2 k-mesh): 41 s on 4 vCPUs (Intel Xeon).", "Our DFT code, HSE06 single point with band energies (68 atoms, 4 k-points, bands at 3 k-points): 6.2 min on 32 vCPUs (Intel Xeon).", "Our DFT code, r²SCAN single point with band energies (68 atoms, 3×3×3 k-mesh, bands at 4 k-points): 40 s on 16 vCPUs (Intel Xeon).", "Our DFT code, r²SCAN DFPT Γ-point phonons, permittivity and Born charges with their ground state (68 atoms, 3×3×3 k-mesh, further k-points of its own for the field's response): 6.9 min on 16 vCPUs (Intel Xeon).", "pydefect, finite-size charge corrections, 14 runs: 2 to 3 s each on 4 vCPUs (Intel Xeon), summing to 29 s.", "Its runs, timed or not, include those on the perfect crystal, and the semilocal search for the defect's structures."]}}